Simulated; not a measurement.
{"formula": "Pu3Co", "space_group": "Cmcm", "property": "relaxed structure and formation energy", "method": {"name": "r²SCAN", "program": "dft", "known_error": "On compounds of Pa to Cm in our tests, with or without rVV10, it missed over 50 measured formation enthalpies by 0.07 to 0.08 eV per atom and 147 volumes by 2.2% on average."}, "notes": ["A learned potential took the relaxation's first steps, and DFT finished it. No distortion of lower symmetry was looked for, except any that an order of spins or orbitals brings, so the crystal may be unstable against one.", "The values with spin–orbit coupling rest on a further run, with no atom moved and the spins started along c. All the others leave it out. With Pa to Cm we haven't tested the coupling's effect on the formation energy, which can differ much between functionals.", "The hull is built from a list of measured and predicted phases of these elements, in the same method. Most of those were relaxed by a learned potential and then loosely by DFT, which in a few left the potential's cell as it was.", "In our tests the cohesive energies of 22 transition metals missed by 0.4 eV per atom on average, and a compound carries its elements' errors in proportion.", "In our tests the cohesive energies of Th to Cm missed by up to 1 eV per atom.", "The density takes Pu's mass number as 244.", "The states at the Fermi level are averaged over about 0.1 eV.", "A label such as Pu1 counts that element's sites, in the structure's order.", "Our list of phases has no other structure of this formula, so none was compared.", "r²SCAN puts the magnetic metals Cr, Fe and Co too low in energy beside many of their compounds, so one that has been made can seem unstable, most of all where that element is among its competing phases. In our tests, the formation energies of CoSb, Co₂P, Zr₂Co, HfCo₂, FeGe, FeSi and Cr₃Si lay about 0.1 to 0.2 eV per atom above measured ones, but those of Pt's alloys with Cr or Fe (CrPt₃, FePt, FePt₃ and Fe₃Pt) lay about as far below.", "A partly filled 5f shell has several states in r²SCAN, and a calculation can end in one that is up to 0.1 eV per atom above the lowest, with another gap and another ranking of the magnetic orders. In our tests, r²SCAN's volumes for metals with moments on plutonium ran from 6% too small to 10% too large.", "The moments on plutonium are the spins alone, without the orbital moment, which opposes the spin and is usually as large or larger. The real moments on plutonium, and their order, may be quite different, and in many such metals they vanish. With five 5f electrons plutonium's real moment is about 1 μB at most, and with six it is zero, so a larger spin here doesn't mean a larger real moment.", "Plutonium has no stable isotope, so this crystal is radioactive.", "DFT can miss strong correlation in the 5f bands of plutonium, so the real states at the Fermi level may be quite different.", "r²SCAN can give a metal moments that are too large, or that the real one lacks, and can choose the wrong order."], "caution": "Some of these results are doubtful; see the notes after them.", "values": {"formation_energy_eV_per_atom": -0.034, "energy_above_hull_meV_per_atom": 0, "cohesive_energy_eV_per_atom": 3.64, "band_gap_eV": 0.0, "states_at_fermi_level_per_eV_per_atom": 1.79, "unenhanced_sommerfeld_coefficient_mJ_per_K2_per_mol_of_atoms": 4.23, "density_g_per_cm3": 13.97, "volume_Å3_per_atom": 23.51, "magnetic_order": "antiferromagnetic", "kind_of_order_is_decided_in_this_method": true, "net_moment_μB_per_formula_unit": 0.0, "formation_energy_with_spin_orbit_eV_per_atom": -0.038, "band_gap_with_spin_orbit_eV": 0.0, "states_at_fermi_level_with_spin_orbit_per_eV_per_atom": 1.69, "dimensions_of_bonding": 3, "is_polar": false, "nearest_neighbours_Å": {"Pu–Co": 2.71}, "neighbours": {"Pu1": "3 Co (2 at 2.85 and 1 at 3.60 Å, the nearest two 76° apart) and 10 Pu (4 at 3.42 and 6 at 3.50 Å)", "Pu2": "3 Co (2 at 2.71 and 1 at 3.25 Å, the nearest two 80° apart) and 10 Pu at 3.37 to 3.50 Å", "Co": "9 Pu (6 at 2.71 to 2.85 and 3 at 3.25 to 3.60 Å) and 2 Co at 3.50 Å"}, "lowest_mixture_of_other_formulas": [{"formula": "Pu", "space_group": "C2/m", "share_of_atoms": 0.667, "formation_energy_eV_per_atom": -0.025, "lies_below_the_elements_reference": true, "structure_is_from": "the Materials Project"}, {"formula": "PuCo3", "space_group": "R-3m", "share_of_atoms": 0.333, "formation_energy_eV_per_atom": -0.048}], "energy_above_that_mixture_meV_per_atom": -1}, "measured": ["Measured at an unlisted temperature: a = 3.475 Å, b = 10.976 Å and c = 9.220 Å (Larson et al., Acta Crystallographica 16, 835, 1963; COD 2310303). The relaxed volume is 7.0% larger. In the measured cell, the relaxed fractional coordinates put every atom within 0.11 Å of its measured place.", "Measured: density 14.76 g/cm³ (orthorhombic, X-ray density).", "Measured: volume 21.98 Å³/atom (diffraction)."], "structure": {"cell": {"a": 3.496, "b": 11.691, "c": 9.204}, "sites": [["Pu", "4c", 0, 0.0761, 0.25], ["Pu", "8f", 0, 0.3636, 0.0603], ["Co", "4c", 0, 0.7684, 0.25]], "relaxed_in": "r²SCAN", "before_relaxation": {"source": "a measured one from the Crystallography Open Database", "space_group": "Cmcm", "cell": {"a": 3.475, "b": 10.976, "c": 9.22}, "sites": [["Pu", "4c", 0, 0.0778, 0.25], ["Pu", "8f", 0, 0.3678, 0.0533], ["Co", "4c", 0, 0.778, 0.25]]}}, "notes_on_the_results": {"notes": ["Its volume ends 7% larger and its cell's b ends 7% longer than in the measured structure from which it began, which is beyond the usual error.", "The formation energy is relative to distorted δ-Pu (not its usual form, antiferromagnetic in r²SCAN, unlike the real metal) and ferromagnetic fcc Co (lower in r²SCAN than its usual form)."]}, "run_times": {"relaxation_and_ground_state": ["r²SCAN single point, 19 runs (8 atoms, spin-polarised): from 59 s (81 k-points) to 9.7 min (288 k-points, light settings) on 4 vCPUs (AMD EPYC), summing to 97 min.", "r²SCAN single point, 46 runs (spin-polarised): from 59 s to 6.0 min (both of those: 16 atoms, 144 k-points, light settings) on 16 vCPUs (AMD EPYC), summing to 2.2 h.", "r²SCAN relaxation, 4 runs (spin-polarised): from 1.8 min (8 atoms, 192 k-points, 4 steps) to 12 min (16 atoms, 96 k-points, 8 steps) on 16 vCPUs (AMD EPYC), summing to 25 min.", "r²SCAN single point, with its SCF unconverged, 2 runs (8 atoms, 288 k-points, spin-polarised, light settings): 7.5 to 9.6 min each on 4 vCPUs (AMD EPYC).", "r²SCAN single point, with its SCF unconverged (8 atoms, 288 k-points, spin-polarised, light settings): 4.6 min on 16 vCPUs (AMD EPYC).", "r²SCAN single point with band energies (16 atoms, 288 k-points, bands at 132 k-points, spin-polarised): 5.0 min on 16 vCPUs (AMD EPYC).", "r²SCAN single point with density of states (16 atoms, 72 k-points, 576-point k-mesh for the density of states, spin-polarised): 2.4 min on 16 vCPUs (AMD EPYC).", "r²SCAN+SOC single point with density of states (16 atoms, 72 k-points, 576-point k-mesh for the density of states): 24 min on 16 vCPUs (AMD EPYC).", "Together these used 59 vCPU-hours."]}}